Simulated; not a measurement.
{"formula": "ZnS", "space_group": "F-43m", "property": "the elastic constants, and the bulk, shear and Young's moduli", "method": {"name": "small strains, starting from the crystal as relaxed in optB88-vdW", "program": "VASP 6.6.1", "run_in": "optB88-vdW", "as_run": ["VASP strained the relaxed crystal, in optB88-vdW."], "in_general": "The cell is strained slightly along each independent direction, its atoms are relaxed, and the elastic constants are read from the stresses, in the ground state's own method and magnetic order. The moduli are Hill's means for a dense polycrystal at 0 K. They say how a perfect crystal gives at first, and nothing of when it yields or breaks. Our DFT code, VASP or ABINIT gives the forces and stresses, and our own scripts fit the constants to them. Outside our DFT code they also relax the atoms, and they correct VASP's stress for its cutoff."}, "notes": ["VASP strained the relaxed crystal, in optB88-vdW."], "structure": {"cell": {"a": 5.433}, "sites": [["Zn", "4a", 0, 0, 0], ["S", "4c", 0.25, 0.25, 0.25]], "relaxed_in": "optB88-vdW", "starting_structure": "a measured one from the Crystallography Open Database"}, "values": {"bulk_modulus_in_GPa": 72, "shear_modulus_in_GPa": 33, "Young's_modulus_in_GPa": 85}, "notes_on_the_results": {"notes": ["Elastic constants in GPa (atoms relaxed under strains of about 1%): C₁₁ = 97.9, C₁₂ = 58.5, C₄₄ = 45.5.", "A polycrystal, by Hill's mean: bulk modulus 71.6 GPa, shear modulus 32.5 GPa, Young's modulus 84.7 GPa, Poisson's ratio 0.30."]}, "run_times": {"this_calculation": ["The learned potential PET-OMat, finite-difference Hessian to precondition DFT's relaxation, 2 runs (2 atoms): 7 to 8 s each on 4 vCPUs (Intel Xeon).", "VASP, optB88-vdW relaxation in a fixed cell for the elastic constants, 2 runs (2 atoms, 432 k-points, 2 steps): 26 to 44 s each on 16 vCPUs (AMD EPYC).", "Together these used 20 vCPU-minutes."]}}